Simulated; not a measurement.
{"formula": "Eu2O2S", "space_group": "P-3m1", "property": "band gap", "method": {"name": "HSE06, without phonons or spin–orbit coupling", "program": "dft", "known_error": "We have no test on trivalent europium, whose empty 4f level may set the gap, and in our tests on three chalcogenides of divalent europium, whose gaps start from 4f levels, HSE06 was 1 to 1.5 eV narrower than the measured gap."}, "notes": ["The least direct gap is taken within one spin.", "HSE06 with spin–orbit coupling isn't set up here for magnets.", "Spin–orbit coupling, which is left out, splits a partly filled f shell, and may change this gap markedly.", "The remaining notes are on the crystal's structure and ground state.", "r²SCAN can make the volume of a compound of divalent Eu 5% too small. It also binds trivalent Eu too weakly, by about 0.6 eV for each Eu atom beyond its usual error, in our test against measurement.", "r²SCAN can choose the wrong magnetic order in a metal."], "caution": "The crystal's structure or ground state is in some doubt; see the notes after the results.", "structure": {"cell": {"a": 3.886, "c": 6.721}, "sites": [["Eu", "2d", "1/3", "2/3", 0.2817], ["O", "2d", "1/3", "2/3", 0.6293], ["S", "1a", 0, 0, 0]], "relaxed_in": "r²SCAN", "starting_structure": "a calculated one from the Materials Project"}, "values": {"band_gap_eV": 1.73, "gap_type": "indirect", "valence_top_at": "A", "conduction_bottom_at": "Γ", "least_direct_gap_eV": 1.79, "least_direct_gap_at": "A", "band_gap_with_spin_orbit_eV": null}, "ground_state": {"method": "r²SCAN", "program": "dft", "energy_above_hull_meV_per_atom": 0, "band_gap_eV": 0.0, "magnetic_order": "ferromagnetic"}, "notes_on_the_results": {"notes": ["Both edges belong to the majority spin.", "The structure was relaxed as a metal's, since r²SCAN leaves it no gap.", "The remaining notes are on the crystal's structure and ground state.", "Its Eu has a moment of about 6 μB, which marks it as trivalent, or nearly so. The real trivalent ion has no moment in its ground state, since its orbital moment, which is left out here, cancels its spin. r²SCAN also puts its one empty majority-spin 4f level at or just above the Fermi level, which closes any real gap or makes it far too narrow.", "r²SCAN puts europium's filled 4f states too high, which often closes a gap, and then makes its magnetic order unreliable. In that functional the crystal's electrons nearly fill whole bands, so the real one may well be a semiconductor."]}, "run_times": {"this_property": ["HSE06 single point with band energies (5 atoms, 196 k-points, bands at 8 k-points, spin-polarised): 31 s on 16 vCPUs (AMD EPYC)."]}}